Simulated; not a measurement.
{"formula": "InSe3", "space_group": "P1", "property": "piezoelectric response", "method": {"name": "r²SCAN+rVV10, from the Berry phases and stresses of strained cells, the Born charges and the vibrations at Γ, at 0 K, with the response to a field in r²SCAN", "program": "dft", "known_error": "In our tests of r²SCAN on three crystals like wurtzite, d₃₃ was 2 to 20% from the measured one, and a soft crystal's coefficients, or those whose electrons' and atoms' parts largely cancel, can be much further off."}, "notes": ["The coefficients are the independent ones of one domain, in Voigt's notation, with x along a and y in the plane of a and b. e is for a held strain, and d for a free crystal. Both change sign in the inverted crystal."], "caution": "The crystal's structure or ground state is in some doubt; see the notes after the results.", "structure": {"cell": {"a": 4.102, "b": 7.622, "c": 8.078, "alpha": 67.22, "beta": 84, "gamma": 81}, "sites": [["In", "1a", 0, 0, 0], ["In", "1a", 0.4339, 0.4613, 0.7293], ["Se", "1a", 0.2597, 0.8247, 0.5396], ["Se", "1a", 0.4144, 0.5359, 0.2465], ["Se", "1a", 0.4706, 0.2672, 0.5252], ["Se", "1a", 0.5559, 0.9015, 0.8641], ["Se", "1a", 0.9059, 0.3609, 0.9621], ["Se", "1a", 0.9793, 0.7258, 0.347]], "relaxed_in": "r²SCAN+rVV10", "starting_structure": "a calculated one from the Alexandria database"}, "values": {"largest_longitudinal_e_C_per_m2": 0.39, "largest_longitudinal_d_pC_per_N": 14.3, "largest_shear_d_pC_per_N": 37.2, "size_of_hydrostatic_d_pC_per_N": 6.0, "largest_longitudinal_g_mV_m_per_N": 146, "largest_thickness_coupling_k2_percent": 4.7, "largest_shear_thickness_coupling_k2_percent": 6.7, "largest_clamped_film_e31f_C_per_m2": 0.36, "largest_harvesting_figure_GPa": 1.4, "e_C_per_m2": {"e11": 0.34, "e12": -0.07, "e13": -0.17, "e14": -0.11, "e15": -0.08, "e16": -0.04, "e21": -0.01, "e22": -0.19, "e23": 0.09, "e24": -0.08, "e25": -0.1, "e26": -0.13, "e31": -0.07, "e32": -0.15, "e33": -0.19, "e34": 0.03, "e35": -0.16, "e36": -0.07}, "d_pC_per_N": {"d11": 11.2, "d12": 4.6, "d13": -15.9, "d14": -22.9, "d15": -9.0, "d16": 1.7, "d21": 0.3, "d22": -12.5, "d23": 8.6, "d24": 0.8, "d25": -5.6, "d26": -9.2, "d31": 0.6, "d32": -2.5, "d33": -2.9, "d34": -2.7, "d35": -11.6, "d36": -2.6}}, "ground_state": {"method": "r²SCAN+rVV10", "program": "dft", "energy_above_hull_meV_per_atom": 85, "magnetic_order": "none"}, "notes_on_the_results": {"notes": ["Elastic constants, with the atoms free and no field: C₁₁ = 56.8, C₁₂ = 9.8, C₁₃ = 12.8, C₂₂ = 27.8, C₂₃ = 20.6, C₃₃ = 43.0, C₄₄ = 17.3, C₅₅ = 12.2 and C₆₆ = 10.6 GPa, among others.", "The longitudinal e is largest in size along (x, y, z) = (0.43, 0.70, 0.57), at −0.39 C/m². Of that, −0.04 comes from the electrons with the atoms held, and −0.35 from the atoms' shifts.", "A plate's most nearly longitudinal thickness vibration has a coupling k² of up to 4.7%, with the plate's normal along (x, y, z) = (0.26, 0.79, 0.56). Along it, the static permittivity with the cell held is 9.3, and the stiffness against stretching is 34 GPa. A shear thickness vibration's k² is up to 6.7%, with the normal along (x, y, z) = (0.82, 0.28, 0.51). Its motion is along (x, y, z) = (−0.46, 0.52, 0.73), with an e of 0.33 C/m² in size and a stiffness at zero field of 12.4 GPa. The static permittivity along that normal is 13.4.", "In a film that its substrate holds in the plane, the transverse coefficient e₃₁,f, which is the charge on its faces for a stretch in the plane, is up to 0.36 C/m² in size, with the film's normal along (x, y, z) = (0.41, 0.63, 0.65). With that normal, e₃₁,f is +0.36 C/m² for a stretch along (x, y, z) = (0.90, −0.20, −0.38), against −0.01 for one across that. Of the +0.36, +0.20 comes from the electrons with the atoms held, and +0.16 from the atoms' shifts, to which the vibration at 223 cm⁻¹ (82% Se and 18% In, by kinetic energy) gives +0.11. The harvesting figure e₃₁,f²/ε is up to 1.4 GPa, with the normal along (x, y, z) = (0.40, 0.70, 0.59), where the film's relative permittivity is 10.4.", "In size, the largest longitudinal d is 14.3 pC/N, along (x, y, z) = (0.52, 0.42, 0.74). The largest voltage coefficient g of a plate with electrodes on its faces, which is d over the free crystal's permittivity, both along its normal, is 146 mV m/N, along (x, y, z) = (0.34, 0.80, 0.49). The largest shear coefficient of any cut is 37.2 pC/N in size, with the field along (x, y, z) = (0.87, −0.48, 0.10), and the shear in the plane normal to the field. The hydrostatic coefficient, which is the polarisation that an equal pressure on all sides gives, is 6.0 pC/N in size.", "The remaining notes are on the crystal's structure and ground state.", "Another structure of this formula, one from Alexandria in space group P1 too but with its atoms arranged differently, lies 22 meV per atom below the crystal.", "At its size, the gap in r²SCAN+rVV10 is typically 20 to 40% too narrow, by our tests, and can be under half the real one."]}, "run_times": {"this_property": ["r²SCAN+rVV10 finite-difference Γ-point phonons with their ground state (8 atoms, 96 k-points): 3.4 min on 16 vCPUs (AMD EPYC).", "r²SCAN DFPT permittivity and Born charges with their ground state (8 atoms, 96 k-points, further k-points of its own for the field's response): 89 s on 16 vCPUs (AMD EPYC).", "r²SCAN+rVV10 single point with Berry-phase polarisation, 13 runs (8 atoms, 396 k-points): 15 to 28 s each on 16 vCPUs (AMD EPYC), summing to 4.8 min.", "Together these used 2.6 vCPU-hours."]}}